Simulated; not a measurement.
{"formula": "La2GaN3", "space_group": "C2/c", "property": "point defect", "of": {"defect": "C on N's site", "site": ["N", "4e", 0, 0.9926, 0.25]}, "method": {"name": "r²SCAN supercell at one k-point, searched from several starting structures in PBEsol, corrected for its size, and set against HSE06's band edges", "program": "VASP 6.6.1, with our DFT code for the band edges and the permittivity, and pydefect 0.10.1 for the correction", "known_error": "Twenty-four acceptors' levels were 0.26 eV from measured ones on average, and mostly too deep; formation energies were 0.5 eV off for Schottky and Frenkel pairs, nearly all in halides, and a like calculation of neutral oxygen vacancies was 0.8 eV off."}, "notes": ["The remaining notes are on the crystal's structure and ground state.", "The gap in r²SCAN is typically 20 to 30% too narrow, by our tests."], "caution": "Some of these results are doubtful; see the notes after them.", "structure": {"cell": {"a": 5.714, "b": 10.932, "c": 11.993, "beta": 93.48}, "sites": [["La", "8f", 0.2391, 0.1053, 0.4252], ["La", "8f", 0.2395, 0.2068, 0.8491], ["Ga", "8f", 0.2308, 0.4985, 0.3372], ["N", "4e", 0, 0.5982, 0.25], ["N", "4e", 0, 0.9926, 0.25], ["N", "8f", 0.1741, 0.3229, 0.3703], ["N", "8f", 0.2176, 0.1005, 0.0286]], "relaxed_in": "r²SCAN", "starting_structure": "a calculated one from the Materials Project"}, "values": {"host_band_gap_eV": 2.63, "stable_charges": [3, 0, -1], "transition_levels": [{"charges": "+3/0", "above_valence_band_eV": 0.85, "below_conduction_band_eV": 1.78}, {"charges": "0/-1", "above_valence_band_eV": 1.04, "below_conduction_band_eV": 1.58}], "formation_energy_with_fermi_level_at_valence_band_top_eV": {"+3": -0.15, "+2": 0.9, "+1": 1.79, "0": 2.39, "-1": 3.43}, "formation_energy_with_fermi_level_in_mid_gap_eV": 2.12, "growth_for_these_energies": {"chemical_potentials_from_elements_at_0_K_eV": {"C": -0.03, "N": -0.98}, "in_equilibrium_with": ["solid LaN from our own calculations", "solid La₂(CN₂)₃ (structure by analogy)", "solid LaGaN (structure by analogy)"]}, "unpaired_electrons": {"+3": 0, "0": 1, "-1": 0}, "capture_of_a_carrier": {"charge_before": 0, "captures": "electron", "zero_phonon_line_eV": 1.58, "relaxation_energy_eV": 0.45, "mean_phonon_energy_meV": 49, "huang_rhys_factor": 9.1, "classical_barrier_to_nonradiative_capture_eV": 0.72, "emission_peak_if_radiative_eV": 1.14, "emission_width_at_300_K_eV": 0.41}}, "ground_state": {"method": "r²SCAN", "program": "our DFT code", "energy_above_hull_meV_per_atom": 0, "magnetic_order": "none"}, "notes_on_the_results": {"notes": ["Charges from +3 to −1 were calculated, in a supercell of 72 atoms whose images lie 10.2 Å apart. There, at one mean-value k-point, away from Γ, VASP relaxed 23 defect structures with PBEsol, and then, with r²SCAN, the best at each charge that the defect held. A relaxation stops, often at its first step in the second functional, once it is predicted to gain under 4 meV more in the first or 8 meV in the second, and that gain is counted. One that runs out of steps may have up to 50 meV left. The size correction (after Kumagai and Oba) uses a static permittivity of 35 to 42 by axis. Of three sites it is on the one that is lowest at a charge of −1, by 0.00 and 0.27 eV in PBEsol. Its other charges were started only there, and on another site its levels may differ. Of the four sites that N has, only three were calculated.", "Aligned by the mean electrostatic potential, HSE06's valence-band top lies 0.45 eV below r²SCAN's, and its conduction-band bottom 0.09 eV above r²SCAN's, whose gap is 2.08 eV with the supercell's settings. Unless it is said below, a deep level stays put while those edges move, so its depth changes by that edge's shift.", "The level (+3/0) takes more than one electron at once (negative U), and there the charge +2 lies 0.21 eV higher and +1 lies 0.25 eV higher.", "At a charge of −1, it has 2 Ga at 1.92 Å and 4 La at 2.66 to 2.86 Å, where N had 2 Ga at 1.91 Å and 4 La at 2.73 to 2.80 Å. At a charge of 0, with one unpaired electron and 53% of the atoms' spin on one C, it has 2 Ga at 1.96 Å and 2 La at 2.66 Å, where N had 2 Ga at 1.91 Å and 4 La at 2.73 to 2.80 Å (of which 2 La are now 3.06 Å away), and lies 0.3 Å off the site. At a charge of +3, it has 1 N at 1.21 Å and 2 La at 2.69 Å, where N had 2 Ga at 1.91 Å and 4 La at 2.73 to 2.80 Å (of which 2 La are now 3.65 to 3.71 Å away and 2 Ga are now 2.45 to 2.48 Å away), and lies 1.0 Å off the site, and one N atom has moved 2.8 Å towards the defect's site.", "By these energies the crystal can't form from N₂ at 1000 K and 1 bar (−1.03 eV for N), so the growth that needs the least of that gas is taken, whether or not it is the best.", "At a charge of 0 the defect can capture an electron from the conduction-band bottom, which frees 1.58 eV. The atoms then move, by 1.9 amu^½ Å in mass-weighted distance, and give 0.45 eV to phonons, so the emission peaks at 1.14 eV. Of that relaxation, 0.18 eV is the correction for the cell's size, mostly for the ions' polarisation beyond it. The motion and its forces are only those within the cell. By the forces that set off that motion, the phonons' mean energy is 49 meV, and so the Huang–Rhys factor is 9.1. That makes the band 0.35 eV wide at half its height in the cold, and 0.41 eV at 300 K. The two states' parabolas cross 0.72 eV up, which is the classical barrier to capture without light. Any error in HSE06's gap passes into these energies. Stiff modes rule the phonons' mean energy, so the Huang–Rhys factor is a lower bound. In our tests in GaN, this method's emission peaks were 0.15 to 0.9 eV too low.", "Much of the conduction-band bottom lies on La, whose 4f levels r²SCAN misplaces, so the defect's levels are less sure than usual.", "With the Fermi level less than 0.05 eV above the valence-band top its energy is below zero, so it would form until it had pushed the Fermi level back.", "Only the nearest neighbours are listed, so longer bonds may be left out. HSE06 often makes so wide a gap too narrow, by a few tenths of an eV or, in the widest, by over 2 eV, so levels may lie further from one edge or both than is given, and one just inside the true gap may be missed. The edges' error also passes into the formation energies of charged states, and of those with a shallow or localised carrier."]}, "run_times": {"this_property": ["Our DFT code, r²SCAN single point (24 atoms, 30 k-points): 16 s on 4 vCPUs (AMD EPYC).", "Our DFT code, HSE06 single point with band energies (24 atoms, 30 k-points, bands at 3 k-points): 4.5 min on 16 vCPUs (AMD EPYC).", "Our DFT code, r²SCAN single point with band energies (24 atoms, 75 k-points, bands at 4 k-points): 12 s on 16 vCPUs (AMD EPYC).", "Our DFT code, r²SCAN DFPT Γ-point phonons, permittivity and Born charges with their ground state (24 atoms, 48 k-points, further k-points of its own for the field's response): 1.7 min on 16 vCPUs (AMD EPYC).", "pydefect, finite-size charge corrections, 33 runs: 2 to 5 s each on 4 vCPUs, summing to 91 s.", "Its runs, timed or not, include those on the perfect crystal, and any on an element, but not those behind its hull of competing phases."]}}